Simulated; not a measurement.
{"formula": "BaCaSb4", "space_group": "Pm", "property": "orbital make-up of the electronic states", "method": {"name": "r²SCAN+rVV10, with Löwdin's projections of the states", "program": "our DFT code", "known_error": "In our tests on 61 crystals, our DFT code and VASP agreed within 0.05 eV on a centre and 1 point on a share nine times in ten, but another choice of orbitals often changes a share by 10 to 60% of itself, and typically moves a centre by 0.1 eV, or by 0.3 for an early metal's d and 0.7 for a metal's p."}, "notes": ["Our DFT code projects the states on free atoms' orbitals, made orthogonal by Löwdin's method, and our own script averages over energy, so counts and shares are approximate.", "A shell's centre is the mean energy of the middle 80% of its filled states, over all its element's atoms, and its marks are the means around their 10% and 90% points. Its count includes its share of the bonds, so a formally empty shell has one too.", "Energies are from the Fermi level, and states are counted down to −17 eV. A shell may have gaps between its marks, so its centre is a mean and needn't be a level. Weight in a distant band can pull a mark far out, and the centre too.", "Densities of states are of both spins, and are converged to about 5%, except beside narrow peaks and in dips. Those at the Fermi level are averaged over about 0.1 eV, so beside a steep edge they take in its tail.", "The rest of the states lies in shells that aren't named, such as most elements' outer s, or in no orbital, as between the atoms. Most metals' empty p shells aren't projected on, so their neighbours' counts and shares take in part of that weight.", "The empty d shells of Ba and Ca are projected on for the shares, and not for the counts.", "The d shells of Ba and Ca are wide enough to take in part of the neighbours' states, so their weight at the Fermi level can be too high.", "These states are calculated without spin–orbit coupling, which would split Ba 5p and Sb 5p."], "caution": "The crystal's structure or ground state is in some doubt; see the notes after the results.", "structure": {"cell": {"a": 4.88, "b": 4.291, "c": 9.515, "beta": 104.35}, "sites": [["Ba", "1a", 0, 0, 0], ["Ca", "1b", 0.1317, 0.5, 0.4329], ["Sb", "1a", 0.3671, 0, 0.7179], ["Sb", "1a", 0.601, 0, 0.3536], ["Sb", "1b", 0.5706, 0.5, 0.1421], ["Sb", "1b", 0.7432, 0.5, 0.6797]], "relaxed_in": "r²SCAN+rVV10", "starting_structure": "a calculated one from the Open Quantum Materials Database"}, "values": {"filled_shells": {"Ba 5p": {"electrons_per_atom": 6.0, "centre_eV": -14.1, "lower_mark_eV": -14.3, "upper_mark_eV": -13.5}, "Sb 5s": {"electrons_per_atom": 1.8, "centre_eV": -9.54, "lower_mark_eV": -11.5, "upper_mark_eV": -5.6}, "Sb 5p": {"electrons_per_atom": 3.8, "centre_eV": -2.92, "lower_mark_eV": -6.4, "upper_mark_eV": -1.2}}, "states_at_the_fermi_level_per_eV_per_atom": 0.054, "mean_states_per_eV_per_atom_in_ranges_from_the_fermi_level": {"−1.5 to 0 eV": 0.32, "−0.3 to 0 eV": 0.096, "0 to 0.3 eV": 0.21, "0 to 1.5 eV": 0.58}, "shares_at_the_fermi_level_percent": {"Sb 5p": 61, "Ba 5d": 14, "Ca 3d": 11, "Sb 5s": 8, "the rest": 6}, "states_at_the_fermi_level_per_eV_per_atom_of_its_element": {"Ba 5d": 0.045, "Ca 3d": 0.037, "Sb 5s": 0.006, "Sb 5p": 0.049}}, "ground_state": {"method": "r²SCAN+rVV10", "program": "our DFT code", "energy_above_hull_meV_per_atom": 20, "magnetic_order": "none"}, "notes_on_the_results": {"notes": ["Within 1.5 eV of the Fermi level the density of states, per eV and atom and averaged over about 0.1 eV, is highest (0.81) at +1.10 eV. Within 1.5 eV of the Fermi level it is lowest (0.032) at −0.05 eV.", "The remaining notes are on the crystal's structure and ground state.", "The ground state's bands, in r²SCAN+rVV10, touch or overlap only slightly, and that functional can close a real gap."]}, "run_times": {"this_property": ["Our DFT code, r²SCAN+rVV10 single point with density of states, 2 runs (6 atoms, 168 k-points, 1,470-point k-mesh for the density of states): 37 to 39 s each on 16 vCPUs (AMD EPYC).", "Of these, the runs added for the analysis of the shells (methods run: r²SCAN+rVV10) used 9.9 vCPU-minutes.", "Of these, the runs added for the analysis of the Fermi level (methods run: r²SCAN+rVV10) used 10 vCPU-minutes.", "A calculation may also rest on runs that weren't added for it."]}}